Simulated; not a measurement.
{"capacitor": "A film of tetragonal (P4mm) PbTiO₃ (001), 16 cation planes thick, ending in TiO₂ below and PbO above, at the polar bulk's lattice, between Au(001) electrodes", "model": "It's a periodic stack at 0 K, which starts as one domain with abrupt, coherent interfaces, though the search may move their outermost anions. One slab of the electrode joins the film's top to the next image's bottom, which shorts the capacitor. The cell's area is 15.0 Å², each plane has 1 of the film's cations, and the electrodes are strained onto it. All but three planes at each face of the film move sideways as one, so in its middle the octahedra can't tilt, nor the film polarise in its plane. Each electrode is centred on the fourfold axis of a simple perovskite's cell, and the stack is held to whatever symmetry it has.", "method": "Plane-wave PAW DFT in VASP 6.6.1 at 520 eV, with 9 irreducible k-points, Gaussian smearing of 0.15 eV and no spin. For each face the learned potential PET-MAD proposed structures, from the registries that keep a simple perovskite's fourfold axis, at one orientation of the electrode. Where it found several low ones, they were ranked by three DFT steps each, in a film of 9 cation planes whose middle was held as in the bulk. The whole stack's atoms and its third cell vector were then relaxed in r²SCAN+rVV10, with PET-MAD proposing the steps. Every other method is a single point on that structure. A barrier is the distance from the Fermi level to the film's band edge, extrapolated to its outermost cations along the straight line of the electrostatic potential at its middle's atoms, whose slope is the field. In a polar (001) fluorite that line is fitted with a tail from each face, which falls to 31% a plane, so its field is the one that the middle would have without the faces' distortions. r²SCAN+rVV10's edges are those of a crystal that repeats the film's middle, on a Γ-centred mesh and without spin–orbit coupling. Each other method's edges are those, moved by its difference from r²SCAN+rVV10 in the bulk. r²SCAN+rVV10, PBEsol, LDA and RPBE, whose gaps are too small, are each self-consistent in the whole stack, as is TASK, whose gap is wider. The values with HSE06's edges keep r²SCAN+rVV10's potential and Fermi level in the stack. HSE06's shift of the bulk's edges is calculated with the PAW file Pb_d, and everything else with Pb_d_GW. The polarisation is the Berry phase of the crystal that repeats the middle, and the displacement field adds the electrons' response to the film's field, by PBEsol's optical permittivity. A layer's offset is null where it lacks a fifth or more of the bulk's anions. A contact is a pair within 1.2 times the sum of its covalent radii, and isn't a bond where anions lie between two metals.", "known_errors": "These ideal interfaces miss our marks against measured ones, which are rough, oxidised and full of defects. Our 52 barriers with HSE06's edges are a mean of 0.6 eV (28%) off, counting three that we couldn't calculate as wholly wrong, and their changes between electrodes 0.47 eV (94%), with 71% of signs right. In GaN the Fermi level always came out too near the valence band, by up to 1.2 eV. In our own tests, HSE06 in the whole stack differed from its edges alone by a mean of 0.15 eV, and by up to 0.7 (25%). An electrode twice as thick moved two stacks' barriers by up to 0.07 eV (3%), and Quantum ESPRESSO matched VASP's PBEsol barriers to a mean of 0.01 eV (under 1%). The barriers' changes on switching also miss our mark. Eight are a mean of 0.7 eV (130%) from measured ones, which is worse than guessing no change. SrRuO₃'s screening length on BaTiO₃ is 2.1 and 3.4 times two measured ones. An electrode twice as thick moved two stacks' changes by 0.05 eV (14 and 10%). Faces of nearly the same energy can have very different barriers, and the search can miss a lower one. Between HfO₂, Hf₀.₅Zr₀.₅O₂ and ZrO₂ on one electrode, beyond the usual shift between those films, 30% of the barriers differed by over 0.25 eV (14% of their mean), and the worst by 2.5 eV, which can reverse the change on switching. So such a difference may come from the face that was found, and not from the film or electrode.", "numerical_checks": {"polarised_upwards": "The relaxation took 9 DFT points, and left a largest force of 0.019 eV/Å. A single point with spin ended with no moment over 0.05 µB. A finer k-mesh moves PBEsol's barriers by up to 0.086 eV (5.1% of its gap), and the voltage across the film from -0.714 to -0.823 V (by 15%).", "polarised_downwards": "The relaxation took 20 DFT points, and left a largest force of 0.016 eV/Å. A single point with spin ended with no moment over 0.05 µB. A finer k-mesh moves PBEsol's barriers by up to 0.086 eV (5.1% of its gap), and the voltage across the film from -0.643 to -0.752 V (by 17%)."}, "doubts": ["The electrode is strained by up to 5.7%.", "Some of these results are doubtful; see the notes after them."], "the_film's_bulk": {"lattice": "stress-free", "atoms_in_its_cell": 5, "that_cell's_r²SCAN+rVV10_edges_A": [3.879, 3.879, 4.179], "angles_deg": [90.0, 90.0, 90.0], "gaps_eV": {"r²SCAN+rVV10": 2.04, "PBEsol": 1.7, "LDA": 1.64, "RPBE": 1.78, "TASK": 2.55, "HSE06": 2.94}, "the_polar_phase's_r²SCAN+rVV10_polarisation_across_the_film_uC_per_cm2": 91.8, "its_PBEsol_optical_permittivity": 6.77}, "the_electrodes": {"crystal": "fcc Au", "face": "Au(001)", "r²SCAN+rVV10_bulk_a_b_c_A": [4.112, 4.112, 4.112], "principal_strains_to_fit_the_film_percent": [-5.7, -5.7], "atomic_planes": 5, "atoms_in_its_first_plane": {"Au": 2}}, "polarised_upwards": {"outcome": "It stays polar, with 84% of the bulk's polarisation across its middle.", "between_the_outermost_cation_planes_A": 30.85, "barriers_at_the_bottom_and_top_eV": {"HSE06's edges on r²SCAN+rVV10's line-up": {"for_electrons": [1.72, 0.9], "for_holes": [1.18, 1.99]}, "r²SCAN+rVV10": {"for_electrons": [1.2, 0.38], "for_holes": [0.8, 1.62]}, "PBEsol": {"for_electrons": [1.0, 0.28], "for_holes": [0.65, 1.37]}, "LDA": {"for_electrons": [0.94, 0.22], "for_holes": [0.66, 1.38]}, "RPBE": {"for_electrons": [1.04, 0.27], "for_holes": [0.7, 1.46]}, "TASK": {"for_electrons": [1.46, 0.42], "for_holes": [1.05, 2.08]}, "PBEsol_on_a_finer_k-mesh": {"for_electrons": [1.08, 0.26], "for_holes": [0.57, 1.39]}}, "upward_field_in_the_film_MV_per_cm": {"r²SCAN+rVV10": -2.6, "PBEsol": -2.3, "LDA": -2.3, "RPBE": -2.5, "TASK": -3.3}, "r²SCAN+rVV10_in_the_middle": {"upward_polarisation_of_its_structure_at_no_field_uC_per_cm2": 77.0, "upward_displacement_field_uC_per_cm2": 75.4, "strain_across_the_film_percent": -1.9}, "r²SCAN+rVV10_cation_planes_from_the_bottom": {"height_A": [0.0, 2.09, 4.06, 6.21, 8.15, 10.31, 12.25, 14.41, 16.35, 18.51, 20.45, 22.61, 24.54, 26.71, 28.64, 30.85], "cations'_offset_above_their_layer's_anions_A": [0.3, 0.32, 0.29, 0.36, 0.28, 0.37, 0.28, 0.37, 0.28, 0.36, 0.28, 0.36, 0.28, 0.37, 0.28, 0.4], "that_offset_in_the_bulk_A": [0.34, 0.47, 0.34, 0.47, 0.34, 0.47, 0.34, 0.47, 0.34, 0.47, 0.34, 0.47, 0.34, 0.47, 0.34, 0.47], "states_at_the_Fermi_level_per_eV_and_cation": [0.018, 0.0052, 0.0013, 0.00029, 6.6e-05, 2.4e-05, 5.3e-06, 4.3e-06, 2.1e-06, 3.5e-05, 5e-05, 0.00036, 0.0012, 0.0054, 0.021, 0.14], "cations'_mean_Bader_charge_e": [2.26, 1.44, 2.31, 1.43, 2.31, 1.43, 2.31, 1.43, 2.31, 1.43, 2.31, 1.43, 2.31, 1.43, 2.3, 1.21]}, "r²SCAN+rVV10_interfaces": {"bottom": {"outermost_cations_to_the_electrode's_first_plane_A": 2.56, "that_plane's_buckling_A": 0.0, "outermost_non-metals'_heights_beyond_those_cations_A": {"O": [0.28, 0.31]}, "contacts_from_the_film_to_the_electrode": [{"pair": "O–Au", "per_nm2": 13.3, "shortest_and_mean_A": [2.26, 2.27]}, {"pair": "Ti–Au", "per_nm2": 26.6, "shortest_and_mean_A": [3.21, 3.21]}], "Bader_charge_of_the_electrode's_nearer_half_e_per_nm2": 1.7, "outermost_non-metals'_mean_Bader_charges_e": {"O": -1.15}, "search": "PET-MAD relaxed 4 structures, and DFT tried 2. In J/m² over the chosen one, as the mean of both polarities, they had 0.00, 0.23 in r²SCAN+rVV10, roughly, and 0.00, 0.26 on PET-MAD."}, "top": {"outermost_cations_to_the_electrode's_first_plane_A": 2.75, "that_plane's_buckling_A": 0.08, "outermost_non-metals'_heights_beyond_those_cations_A": {"O": [-0.4]}, "contacts_from_the_film_to_the_electrode": [{"pair": "Pb–Au", "per_nm2": 6.6, "shortest_and_mean_A": [2.79, 2.79]}], "Bader_charge_of_the_electrode's_nearer_half_e_per_nm2": -1.88, "outermost_non-metals'_mean_Bader_charges_e": {"O": -1.17}, "search": "PET-MAD relaxed 4 structures, and DFT tried 2. In J/m² over the chosen one, as the mean of both polarities, they had 0.00, 0.22 in r²SCAN+rVV10, roughly, and 0.00, 0.22 on PET-MAD."}}, "r²SCAN+rVV10_structure": {"formula": "Ti8O24Pb8Au10", "cell_A": [[3.879, 0.0, 0.0], [0.0, 3.879, 0.0], [0.0, 1.939, 45.183]], "atoms_x_y_z_A": "Au 0.00 0.00 -4.78; Au 1.94 1.94 -4.77; Au 1.94 0.00 -2.56; Au 0.00 1.94 -2.56; O 0.00 1.94 -0.31; O 1.94 0.00 -0.28; Ti 1.94 1.94 0.00; O 1.94 1.94 1.77; Pb 0.00 0.00 2.09; O 1.94 0.00 3.77; O 0.00 1.94 3.77; Ti 1.94 1.94 4.06; O 1.94 1.94 5.85; Pb 0.00 0.00 6.21; O 1.94 0.00 7.87; O 0.00 1.94 7.87; Ti 1.94 1.94 8.15; O 1.94 1.94 9.95; Pb 0.00 0.00 10.31; O 1.94 0.00 11.97; O 0.00 1.94 11.97; Ti 1.94 1.94 12.25; O 1.94 1.94 14.05; Pb 0.00 0.00 14.41; O 1.94 0.00 16.07; O 0.00 1.94 16.07; Ti 1.94 1.94 16.35; O 1.94 1.94 18.14; Pb 0.00 0.00 18.51; O 1.94 0.00 20.16; O 0.00 1.94 20.16; Ti 1.94 1.94 20.45; O 1.94 1.94 22.24; Pb 0.00 0.00 22.61; O 1.94 0.00 24.26; O 0.00 1.94 24.26; Ti 1.94 1.94 24.54; O 1.94 1.94 26.34; Pb 0.00 0.00 26.71; O 1.94 0.00 28.37; O 0.00 1.94 28.37; Ti 1.94 1.94 28.64; O 1.94 1.94 30.45; Pb 0.00 0.00 30.85; Au 1.94 1.94 33.55; Au 0.00 0.00 33.64; Au 0.00 1.94 35.89; Au 1.94 0.00 35.90; Au 1.94 1.94 38.13; Au 0.00 0.00 38.13"}}, "polarised_downwards": {"outcome": "Its polarisation reversed.", "between_the_outermost_cation_planes_A": 30.79, "barriers_at_the_bottom_and_top_eV": {"HSE06's edges on r²SCAN+rVV10's line-up": {"for_electrons": [1.71, 0.98], "for_holes": [1.17, 1.91]}, "r²SCAN+rVV10": {"for_electrons": [1.19, 0.46], "for_holes": [0.8, 1.54]}, "PBEsol": {"for_electrons": [1.0, 0.35], "for_holes": [0.65, 1.29]}, "LDA": {"for_electrons": [0.94, 0.29], "for_holes": [0.65, 1.3]}, "RPBE": {"for_electrons": [1.03, 0.34], "for_holes": [0.7, 1.39]}, "TASK": {"for_electrons": [1.45, 0.51], "for_holes": [1.05, 1.99]}, "PBEsol_on_a_finer_k-mesh": {"for_electrons": [1.08, 0.33], "for_holes": [0.56, 1.31]}}, "upward_field_in_the_film_MV_per_cm": {"r²SCAN+rVV10": -2.4, "PBEsol": -2.1, "LDA": -2.1, "RPBE": -2.2, "TASK": -3.1}, "r²SCAN+rVV10_in_the_middle": {"upward_polarisation_of_its_structure_at_no_field_uC_per_cm2": 76.1, "upward_displacement_field_uC_per_cm2": 74.7, "strain_across_the_film_percent": -2.2}, "r²SCAN+rVV10_cation_planes_from_the_bottom": {"height_A": [0.0, 2.08, 4.04, 6.19, 8.12, 10.27, 12.2, 14.36, 16.29, 18.45, 20.38, 22.54, 24.48, 26.64, 28.58, 30.79], "cations'_offset_above_their_layer's_anions_A": [0.29, 0.31, 0.29, 0.35, 0.28, 0.36, 0.28, 0.36, 0.28, 0.36, 0.28, 0.36, 0.28, 0.37, 0.28, 0.4], "that_offset_in_the_bulk_A": [-0.34, -0.47, -0.34, -0.47, -0.34, -0.47, -0.34, -0.47, -0.34, -0.47, -0.34, -0.47, -0.34, -0.47, -0.34, -0.47], "states_at_the_Fermi_level_per_eV_and_cation": [0.018, 0.0052, 0.0014, 0.0003, 7.1e-05, 2.7e-05, 5.7e-06, 4.5e-06, 2.1e-06, 3.6e-05, 4.9e-05, 0.00038, 0.0011, 0.0055, 0.02, 0.14], "cations'_mean_Bader_charge_e": [2.26, 1.44, 2.31, 1.43, 2.31, 1.43, 2.31, 1.43, 2.31, 1.43, 2.31, 1.43, 2.31, 1.43, 2.3, 1.21]}, "r²SCAN+rVV10_interfaces": {"bottom": {"outermost_cations_to_the_electrode's_first_plane_A": 2.55, "that_plane's_buckling_A": 0.03, "outermost_non-metals'_heights_beyond_those_cations_A": {"O": [0.27, 0.31]}, "contacts_from_the_film_to_the_electrode": [{"pair": "O–Au", "per_nm2": 13.3, "shortest_and_mean_A": [2.26, 2.26]}, {"pair": "Ti–Au", "per_nm2": 26.6, "shortest_and_mean_A": [3.2, 3.21]}], "the_film_is_reconstructed_here": "Its atoms under the outermost cations lie up to 0.5 Å from the bulk's sites.", "Bader_charge_of_the_electrode's_nearer_half_e_per_nm2": 1.68, "outermost_non-metals'_mean_Bader_charges_e": {"O": -1.15}, "search": "PET-MAD relaxed 4 structures, and DFT tried 2. In J/m² over the chosen one, as the mean of both polarities, they had 0.00, 0.23 in r²SCAN+rVV10, roughly, and 0.00, 0.26 on PET-MAD."}, "top": {"outermost_cations_to_the_electrode's_first_plane_A": 2.76, "that_plane's_buckling_A": 0.08, "outermost_non-metals'_heights_beyond_those_cations_A": {"O": [-0.4]}, "contacts_from_the_film_to_the_electrode": [{"pair": "Pb–Au", "per_nm2": 6.6, "shortest_and_mean_A": [2.8, 2.8]}], "the_film_is_reconstructed_here": "Its atoms under the outermost cations lie up to 0.9 Å from the bulk's sites.", "Bader_charge_of_the_electrode's_nearer_half_e_per_nm2": -1.87, "outermost_non-metals'_mean_Bader_charges_e": {"O": -1.17}, "search": "PET-MAD relaxed 4 structures, and DFT tried 2. In J/m² over the chosen one, as the mean of both polarities, they had 0.00, 0.22 in r²SCAN+rVV10, roughly, and 0.00, 0.22 on PET-MAD."}}, "r²SCAN+rVV10_structure": {"formula": "Pb8O24Ti8Au10", "cell_A": [[3.879, 0.0, 0.0], [0.0, 3.879, 0.0], [0.0, 1.939, 45.102]], "atoms_x_y_z_A": "Au 1.94 0.00 -7.03; Au 0.00 1.94 -7.03; Au 1.94 1.94 -4.76; Au 0.00 0.00 -4.76; Au 0.00 1.94 -2.57; Au 1.94 0.00 -2.54; O 0.00 1.94 -0.31; O 1.94 0.00 -0.27; Ti 1.94 1.94 0.00; O 1.94 1.94 1.77; Pb 0.00 0.00 2.08; O 1.94 0.00 3.75; O 0.00 1.94 3.75; Ti 1.94 1.94 4.04; O 1.94 1.94 5.83; Pb 0.00 0.00 6.19; O 1.94 0.00 7.84; O 0.00 1.94 7.84; Ti 1.94 1.94 8.12; O 1.94 1.94 9.91; Pb 0.00 0.00 10.27; O 1.94 0.00 11.93; O 0.00 1.94 11.93; Ti 1.94 1.94 12.20; O 1.94 1.94 14.00; Pb 0.00 0.00 14.36; O 1.94 0.00 16.01; O 0.00 1.94 16.01; Ti 1.94 1.94 16.29; O 1.94 1.94 18.09; Pb 0.00 0.00 18.45; O 1.94 0.00 20.10; O 0.00 1.94 20.10; Ti 1.94 1.94 20.38; O 1.94 1.94 22.18; Pb 0.00 0.00 22.54; O 1.94 0.00 24.20; O 0.00 1.94 24.20; Ti 1.94 1.94 24.48; O 1.94 1.94 26.27; Pb 0.00 0.00 26.64; O 1.94 0.00 28.30; O 0.00 1.94 28.30; Ti 1.94 1.94 28.58; O 1.94 1.94 30.39; Pb 0.00 0.00 30.79; Au 1.94 1.94 33.50; Au 0.00 0.00 33.59; Au 0.00 1.94 35.83; Au 1.94 0.00 35.84"}}, "notes_on_the_results": {"doubts": ["With the film polarised upwards, in PBEsol, LDA and RPBE a band edge at a face is within 0.3 eV of the Fermi level or past it, which may pin those methods there.", "With the film polarised downwards, it didn't keep its starting state throughout. Its polarisation reversed.", "With the film polarised downwards, in LDA a band edge at a face is within 0.3 eV of the Fermi level or past it, which may pin that method there."]}, "run_times": ["r²SCAN+rVV10 relaxation of the film's bulk crystal in VASP (5 atoms): 538 s on 32 vCPUs (AMD EPYC).", "r²SCAN+rVV10, PBEsol, LDA, RPBE, TASK band edges of the film's bulk crystal in VASP (5 atoms): 48 s on 32 vCPUs (AMD EPYC).", "r²SCAN+rVV10, HSE06 band edges of the film's bulk crystal in VASP (5 atoms): 689 s on 32 vCPUs (AMD EPYC).", "r²SCAN+rVV10 Berry phases and PBEsol optical permittivity of the film's bulk crystal in VASP (5 atoms): 880 s on 32 vCPUs (AMD EPYC).", "r²SCAN+rVV10 relaxation of an electrode's bulk crystal in VASP (4 atoms): 206 s on 16 vCPUs (AMD EPYC).", "search for an interface's structure with the learned potential PET-MAD, 4 runs (27 to 28 atoms): 25 to 36 s each on 8 vCPUs (AMD EPYC).", "first relaxation of a capacitor with the learned potential PET-MAD, 6 runs (32 to 50 atoms): 9 to 13 s each on 8 vCPUs (AMD EPYC, Intel Xeon).", "r²SCAN+rVV10 relaxation of a capacitor in VASP, with steps from PET-MAD, 8 runs (32 to 50 atoms): 798 to 3,755 s each on 32 vCPUs (AMD EPYC, Intel Xeon).", "r²SCAN+rVV10 single point of a capacitor in VASP, with Bader charges by critic2, 2 runs (50 atoms): 500 to 633 s each on 32 vCPUs (AMD EPYC).", "PBEsol, LDA, RPBE single points of a capacitor in VASP, 2 runs (50 atoms): 355 to 554 s each on 32 vCPUs (AMD EPYC).", "PBEsol single point of a capacitor in VASP, 2 runs (50 atoms): 539 to 563 s each on 32 vCPUs (AMD EPYC).", "r²SCAN+rVV10 single point of a capacitor with spin in VASP, 2 runs (50 atoms): 1,339 to 1,593 s each on 32 vCPUs (AMD EPYC).", "TASK single point of a capacitor in VASP, 2 runs (50 atoms): 452 to 528 s each on 32 vCPUs (AMD EPYC).", "r²SCAN+rVV10 band edges and Berry phase of a crystal that repeats the film's middle in VASP, 2 runs (5 atoms): 118 to 143 s each on 32 vCPUs (AMD EPYC)."]}